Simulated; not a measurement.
{"material": "amorphous SiO₂/largely crystalline HfO₂ with an oxide layer of 50% Al and 50% Mg", "family": "dipole layers between amorphous silica and largely crystalline hafnia", "design": {"dopant": "Al", "codopant": "Mg", "share": 50}, "added_cations_1e14_per_cm2": {"Al": 3.63, "Mg": 3.63}, "method": "Learned potentials made this structure. NEP89 quenched the two films, and PET-MAD relaxed them, and then, with every mass set to 25 u, melted the middle of the stack at 5000 K, held it at 3200 K for 4.5 ps, cooled it to 1400 K in 9 ps and then to 100 K, and relaxed it. r²SCAN at 500 eV (PAW, Γ point, dipole correction) then relaxed it for up to 12 steps, towards 0.12 eV/Å. Atoms tagged 0 stayed where the potentials put them, and those tagged 2 moved as one body. The undoped stacks' and crystalline oxides' values were calculated beforehand in the DFT code, with the same PAW files. A threshold shift is the vacuum step of a blank, which is the same stack with a layer of HfO₂, less this stack's.", "check_against_measurements": "This method missed its check: for six elements, differences between mean shifts were 0.32 V off, where 0.25 was allowed and predicting no change gives 0.44. That supports a large change's direction, and not its size. The other quantities are unchecked. Measured with Al alone, in other stacks: +40 mV for each 10¹⁴/cm² (Suarez-Segovia et al., IEEE Electron Device Letters), and +0.12 V for 0.56 nm of its oxide (Zheng et al., IEEE Transactions on Electron Devices, 2022).", "limits": "There is no silicon channel, gate metal or fixed charge, and the layer was put at the interface by hand. The potentials have no explicit long-range electrostatics. PET-MAD's energies favour large dipoles more than r²SCAN's do, so it probably exaggerates differences between layers. The slab's free faces can set its gap. The melt's height is fixed by an assumed volume for each oxide, which the added thickness mostly repeats.", "note": "This is one small glass. Its step scatters from glass to glass by 0.6 to 1.2 V, depending on the layer, so only the mean of many is a prediction. A state's shares are as the DFT code divides it among the atoms, and another division would give other shares.", "zero_of_the_shifts": "The blank only adds HfO₂ to HfO₂, which should shift nothing, yet its vacuum step lies 0.26 ± 0.05 V from that of the stack with no layer, for an unknown cause. So the zero of these shifts is unsure by about that much, and those from the blank were mostly more negative than the measured ones.", "threshold_shift_of_all_cells_V": {"mean": -0.264, "standard_error": 0.083, "cells": 128, "mean_from_the_stack_with_no_layer": 0.0}, "r2SCAN": {"vacuum_step_hafnia_less_silica_eV": -2.718, "slab_gap_eV": 2.367, "highest_filled_state_shares": {"Si": 0.03, "O": 0.94, "Hf": 0.0, "Al": 0.0, "Mg": 0.03}, "lowest_empty_state_shares": {"Si": 0.0, "O": 0.39, "Hf": 0.61, "Al": 0.0, "Mg": 0.0}, "threshold_shift_V": 1.477, "largest_force_left_eV_per_angstrom": 0.089, "dopants": {"Al": {"effective_coordination_number": 4.07, "oxygen_bond_angstrom": 1.81, "share_of_its_oxygens_on_Si": 0.56, "share_of_its_oxygens_on_Hf": 0.5}, "Mg": {"effective_coordination_number": 3.67, "oxygen_bond_angstrom": 2.001, "share_of_its_oxygens_on_Si": 0.57, "share_of_its_oxygens_on_Hf": 0.43}}, "Si_O_Si_bridges": 40, "oxygens_on_one_Si": 16, "O_O_bonds": 0}, "structure_from_the_learned_potentials": {"cell_angstrom": [10.5, 10.5, 28.0], "elements": "Si Si O O O O Si Si O Si Si Si O O Si O O O O O Si Si Si O Si Si O O Si Si O Si O O O O O Si Si O O O O O O O O O O O Si O Si O O O Si O O O Si O O O O O O O O Si Si O O O O O Hf Hf Hf O O O Hf O O O O O Hf O Hf O Hf O O O O Hf O O Hf O Hf Hf Hf O O Hf Hf O Hf O O O O O Hf O O O O O Hf Hf Hf O Hf O Hf O O O O O O Hf O O O O O Hf O Hf O O O O Al O Mg Mg O O O O Al Al Al Mg Mg O", "tags": "111011101000100000101010100111110001000011100110010010100101111001100101112111111212122221212121122212221112112222121112212121122211112222221121111111111111111111", "positions_angstrom": [[2.894, 2.28, 12.136], [8.24, 0.976, 9.249], [1.978, 5.681, 9.612], [2.651, 1.291, 7.252], [4.257, 1.483, 11.558], [10.444, 9.12, 11.772], [4.402, 10.424, 12.093], [8.625, 1.405, 6.143], [7.549, 8.241, 12.832], [2.862, 2.906, 7.183], [1.826, 6.92, 8.536], [10.411, 3.842, 6.093], [4.424, 0.038, 13.744], [6.499, 3.457, 7.416], [7.624, 4.631, 7.46], [4.256, 3.054, 6.261], [7.015, 5.874, 6.636], [8.949, 10.359, 5.72], [5.623, 6.883, 11.722], [7.37, 8.236, 5.594], [0.002, 0.107, 11.114], [3.783, 0.12, 7.29], [5.47, 5.248, 11.8], [3.461, 9.398, 6.259], [6.518, 8.216, 11.576], [7.291, 8.768, 8.801], [8.755, 1.414, 7.786], [9.334, 4.491, 11.314], [9.674, 4.763, 12.918], [8.026, 4.035, 10.375], [10.018, 1.255, 12.104], [2.656, 7.635, 14.749], [2.096, 7.242, 5.389], [6.136, 8.044, 7.911], [7.091, 1.838, 5.657], [2.867, 7.879, 17.793], [9.135, 4.276, 7.006], [0.604, 6.722, 5.877], [6.324, 7.329, 6.447], [3.176, 3.6, 8.641], [2.221, 3.244, 10.985], [2.038, 1.138, 12.818], [7.979, 2.408, 10.061], [7.843, 4.937, 9.024], [9.776, 2.42, 5.511], [7.393, 8.044, 10.227], [1.734, 8.299, 9.384], [1.421, 3.504, 6.676], [3.222, 7.095, 7.712], [3.286, 3.39, 13.319], [3.409, 7.758, 6.234], [8.639, 8.682, 7.842], [8.0, 9.263, 13.999], [4.869, 7.239, 5.725], [3.335, 9.447, 11.32], [10.0, 7.893, 5.612], [8.78, 8.806, 6.193], [1.404, 0.236, 10.207], [7.026, 10.352, 9.048], [6.727, 4.41, 11.221], [2.886, 4.382, 10.032], [4.272, 7.6, 14.578], [4.196, 4.9, 10.854], [5.224, 0.85, 7.065], [3.758, 9.966, 8.751], [0.514, 4.125, 13.609], [1.702, 7.701, 13.467], [0.204, 5.249, 5.256], [0.657, 6.54, 7.494], [2.555, 9.633, 9.894], [5.748, 2.313, 6.544], [9.366, 0.101, 9.938], [3.179, 4.044, 16.961], [5.856, 0.581, 16.872], [7.747, 2.299, 22.738], [3.114, 0.172, 17.682], [7.258, 5.724, 17.429], [4.577, 4.043, 18.58], [4.579, 7.436, 18.678], [6.736, 2.633, 15.146], [8.352, 7.543, 17.028], [2.497, 5.803, 22.732], [9.854, 7.519, 18.604], [10.188, 2.301, 22.681], [5.75, 7.44, 17.029], [7.749, 5.797, 22.734], [2.49, 9.302, 22.736], [10.142, 7.554, 20.725], [8.893, 7.55, 22.311], [3.49, 5.727, 18.862], [6.306, 9.298, 21.211], [0.74, 2.288, 19.074], [8.894, 0.548, 22.313], [0.758, 5.809, 19.106], [7.42, 4.045, 20.922], [5.793, 9.306, 18.938], [8.661, 9.275, 18.826], [3.64, 0.55, 22.311], [4.892, 0.548, 20.727], [7.422, 0.546, 20.925], [2.018, 2.155, 17.467], [4.893, 7.548, 20.724], [3.64, 7.551, 22.308], [3.643, 4.051, 22.313], [9.83, 0.516, 18.554], [7.73, 0.335, 13.851], [6.006, 5.849, 19.082], [1.057, 5.803, 21.205], [7.246, 9.335, 17.339], [8.734, 5.774, 18.861], [6.307, 5.797, 21.21], [7.421, 7.55, 20.923], [4.892, 4.049, 20.728], [10.144, 0.55, 20.726], [0.774, 9.182, 18.928], [10.189, 5.802, 22.678], [1.975, 5.816, 17.445], [0.715, 0.463, 17.134], [3.54, 2.327, 18.847], [2.17, 7.554, 20.917], [2.172, 0.553, 20.92], [6.899, 8.863, 15.218], [6.306, 2.296, 21.211], [2.136, 3.937, 14.735], [1.054, 9.303, 21.206], [8.766, 2.305, 18.681], [7.275, 2.392, 17.186], [10.185, 9.303, 22.681], [1.057, 2.302, 21.208], [2.495, 2.302, 22.737], [8.348, 0.498, 16.996], [0.362, 7.089, 16.9], [8.472, 4.116, 16.961], [2.347, 6.083, 15.396], [4.931, 9.298, 22.679], [8.894, 4.047, 22.309], [4.937, 2.298, 22.685], [4.939, 5.802, 22.684], [7.742, 9.299, 22.744], [2.171, 4.052, 20.922], [6.967, 5.91, 15.276], [9.875, 4.032, 18.562], [10.143, 4.048, 20.723], [4.77, 0.679, 18.608], [9.498, 8.734, 14.392], [5.797, 9.665, 11.662], [5.526, 4.828, 13.357], [5.97, 4.106, 17.188], [1.877, 9.403, 17.364], [2.207, 9.042, 15.571], [8.77, 1.894, 13.289], [9.52, 7.036, 15.427], [0.76, 4.041, 17.074], [9.74, 6.354, 13.375], [6.087, 2.274, 18.976], [2.152, 2.067, 15.463], [5.841, 7.342, 15.221], [6.821, 4.28, 14.392], [0.052, 7.987, 13.018], [2.51, 0.318, 14.46], [5.959, 0.802, 14.752], [8.434, 3.932, 13.641]]}, "structure_after_r2SCAN": {"cell_angstrom": [10.5, 10.5, 28.0], "elements": "Si Si O O O O Si Si O Si Si Si O O Si O O O O O Si Si Si O Si Si O O Si Si O Si O O O O O Si Si O O O O O O O O O O O Si O Si O O O Si O O O Si O O O O O O O O Si Si O O O O O Hf Hf Hf O O O Hf O O O O O Hf O Hf O Hf O O O O Hf O O Hf O Hf Hf Hf O O Hf Hf O Hf O O O O O Hf O O O O O Hf Hf Hf O Hf O Hf O O O O O O Hf O O O O O Hf O Hf O O O O Al O Mg Mg O O O O Al Al Al Mg Mg O", "tags": "111011101000100000101010100111110001000011100110010010100101111001100101112111111212122221212121122212221112112222121112212121122211112222221121111111111111111111", "positions_angstrom": [[2.87, 2.152, 12.015], [8.241, 0.954, 9.237], [1.963, 5.681, 9.621], [2.651, 1.291, 7.252], [4.233, 1.357, 11.449], [10.406, 9.095, 11.803], [4.343, 10.296, 11.986], [8.625, 1.405, 6.143], [7.48, 8.06, 12.757], [2.862, 2.906, 7.183], [1.826, 6.92, 8.536], [10.411, 3.842, 6.093], [4.307, -0.137, 13.632], [6.499, 3.457, 7.416], [7.624, 4.631, 7.46], [4.256, 3.054, 6.261], [7.015, 5.874, 6.636], [8.949, 10.359, 5.72], [5.549, 6.805, 11.612], [7.37, 8.236, 5.594], [-0.018, 0.08, 11.13], [3.783, 0.12, 7.29], [5.425, 5.181, 11.741], [3.461, 9.398, 6.259], [6.467, 8.116, 11.492], [7.291, 8.768, 8.801], [8.755, 1.414, 7.786], [9.321, 4.383, 11.224], [9.636, 4.604, 12.815], [7.988, 3.98, 10.326], [9.967, 1.214, 12.13], [2.525, 7.394, 14.561], [2.096, 7.242, 5.389], [6.136, 8.044, 7.911], [7.091, 1.838, 5.657], [2.575, 7.606, 17.632], [9.135, 4.276, 7.006], [0.604, 6.722, 5.877], [6.324, 7.329, 6.447], [3.176, 3.6, 8.641], [2.174, 3.18, 10.942], [1.996, 1.007, 12.662], [7.917, 2.366, 10.038], [7.843, 4.937, 9.024], [9.776, 2.42, 5.511], [7.407, 7.996, 10.196], [1.667, 8.31, 9.33], [1.421, 3.504, 6.676], [3.222, 7.095, 7.712], [3.315, 3.187, 13.251], [3.409, 7.758, 6.234], [8.639, 8.682, 7.842], [7.891, 9.073, 13.935], [4.869, 7.239, 5.725], [3.274, 9.323, 11.248], [10.0, 7.893, 5.612], [8.78, 8.806, 6.193], [1.37, 0.213, 10.184], [7.026, 10.352, 9.048], [6.699, 4.343, 11.211], [2.83, 4.353, 10.017], [4.136, 7.378, 14.385], [4.146, 4.809, 10.848], [5.224, 0.85, 7.065], [3.758, 9.966, 8.751], [0.482, 3.992, 13.497], [1.59, 7.447, 13.273], [0.204, 5.249, 5.256], [0.657, 6.54, 7.494], [2.511, 9.613, 9.835], [5.748, 2.313, 6.544], [9.356, 0.082, 9.947], [2.957, 3.8, 16.723], [5.61, 0.378, 16.684], [7.42, 2.009, 22.537], [2.837, -0.115, 17.529], [7.018, 5.465, 17.281], [4.316, 3.779, 18.347], [4.303, 7.155, 18.457], [6.645, 2.435, 14.941], [8.089, 7.3, 16.926], [2.17, 5.513, 22.53], [9.587, 7.249, 18.409], [9.861, 2.012, 22.48], [5.495, 7.119, 16.819], [7.422, 5.507, 22.532], [2.163, 9.012, 22.534], [9.815, 7.264, 20.523], [8.566, 7.261, 22.11], [3.21, 5.445, 18.655], [5.979, 9.008, 21.009], [0.446, 1.983, 18.883], [8.567, 0.258, 22.112], [0.472, 5.535, 18.914], [7.092, 3.755, 20.72], [5.49, 9.026, 18.738], [8.378, 9.026, 18.683], [3.313, 0.26, 22.11], [4.565, 0.259, 20.525], [7.095, 0.256, 20.724], [1.739, 1.865, 17.265], [4.566, 7.258, 20.523], [3.313, 7.262, 22.107], [3.316, 3.761, 22.111], [9.562, 0.239, 18.346], [7.611, 0.135, 13.782], [5.708, 5.56, 18.892], [0.73, 5.514, 21.004], [6.99, 9.075, 17.189], [8.457, 5.499, 18.713], [5.98, 5.508, 21.008], [7.094, 7.26, 20.722], [4.565, 3.759, 20.527], [9.817, 0.26, 20.524], [0.488, 8.908, 18.715], [9.862, 5.513, 22.477], [1.705, 5.549, 17.244], [0.452, 0.18, 16.919], [3.269, 2.069, 18.611], [1.843, 7.264, 20.715], [1.845, 0.263, 20.718], [6.742, 8.618, 15.094], [5.979, 2.006, 21.01], [2.092, 3.696, 14.603], [0.727, 9.013, 21.004], [8.487, 2.032, 18.497], [7.033, 2.136, 17.014], [9.858, 9.013, 22.479], [0.73, 2.012, 21.006], [2.168, 2.013, 22.535], [8.099, 0.224, 16.812], [0.076, 6.777, 16.693], [8.241, 3.859, 16.798], [2.226, 5.872, 15.255], [4.604, 9.008, 22.477], [8.567, 3.757, 22.107], [4.61, 2.009, 22.483], [4.612, 5.512, 22.483], [7.415, 9.009, 22.542], [1.844, 3.762, 20.72], [6.968, 5.729, 15.139], [9.615, 3.761, 18.372], [9.816, 3.758, 20.521], [4.495, 0.418, 18.4], [9.368, 8.524, 14.358], [5.755, 9.561, 11.589], [5.462, 4.795, 13.315], [5.729, 3.846, 16.964], [1.618, 9.127, 17.152], [2.047, 8.791, 15.386], [8.616, 1.73, 13.256], [9.182, 6.736, 15.239], [0.531, 3.742, 16.922], [9.619, 6.192, 13.263], [5.802, 2.023, 18.794], [1.984, 1.8, 15.295], [5.704, 7.077, 15.008], [6.776, 4.109, 14.244], [-0.065, 7.839, 12.942], [2.374, 0.086, 14.268], [5.818, 0.621, 14.587], [8.394, 3.77, 13.542]]}, "run_times": ["melt and quench of 2 cells with the learned potential PET-MAD, 64 runs (162 atoms): 2,383 to 5,736 s each on 4 vCPUs (AMD EPYC, Intel Xeon).", "r²SCAN relaxation, 128 runs (162 atoms): 90 to 1,083 s each on 16 vCPUs (AMD EPYC, Intel Xeon).", "HSE06 single point, 4 runs (162 atoms): 473 to 665 s each on 16 vCPUs (AMD EPYC, Intel Xeon)."]}